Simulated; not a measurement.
{"formula": "Y4AlSe2S", "space_group": "P2/m", "property": "optical response and colour of a metal", "method": {"name": "r²SCAN", "program": "dft", "known_error": "In our tests on 21 metals, its reflectance near 633 nm missed the measured one by 4 percentage points in the median, but by 19 to 28 in copper, TiN and AuAl₂, and in an earlier test by 38 in VN."}, "notes": ["The spectrum is that of independent particles, without local fields or spin–orbit coupling. The free electrons' damping isn't calculated, but taken as 0.1 eV. The transitions between bands are smeared by 0.1 eV, and their lifetimes, which would smooth peaks and dips, are left out.", "A reflectance is a flat surface's at normal incidence, and the colour is that of its mirror reflection in daylight. They and ε are means over polarisations. The film is free-standing and has that mean ε, and the sunlight is AM1.5G. The sphere is far smaller than the wavelength, and a value for a range is a mean over photon energy.", "The lowest plasmon is taken as the first energy at which ε₁ rises through zero with an ε₂ under 2, or under 5 if that zero is sharp. The strongest peak of energy loss can lie far higher. Over 8 eV ε₁ often grazes zero, so the plasmon can be many eV wide, and another zero could have counted. Its energy hasn't been tested against measurement."], "structure": {"cell": {"a": 7.145, "b": 3.97, "c": 7.197, "beta": 108.46}, "sites": [["Y", "2m", 0.2549, 0, 0.7643], ["Y", "2n", 0.2522, 0.5, 0.2464], ["Al", "1a", 0, 0, 0], ["Se", "1f", 0, 0.5, 0.5], ["Se", "1g", 0.5, 0, 0.5], ["S", "1e", 0.5, 0.5, 0]], "relaxed_in": "r²SCAN", "starting_structure": "a calculated one from the Alexandria database"}, "values": {"unscreened_plasma_energy_of_free_electrons_eV": 3.48, "least_unscreened_plasma_energy_over_polarisations_eV": 3.15, "polarisation_of_plasmon_and_onset": "in the direction in which the crystal conducts best", "lowest_plasmon_eV": 14.23, "interband_onset_eV": null, "reflectance_percent": {"450 nm": 33, "550 nm": 37, "633 nm": 42, "650 nm": 43}, "permittivity_at_633_nm": {"ε1": -0.15, "ε2": 9.4}, "interband_ε2": {"0.5 eV": 21, "0.75 eV": 22, "1 eV": 19, "1.25 eV": 15, "1.5 eV": 12, "2 eV": 9.0, "3 eV": 6.2, "5 eV": 5.7}, "plasmonic_quality_−ε1/ε2_at_633_nm": 0.02, "colour_CIELAB": {"L*": 68, "a*": 3, "b*": 5, "C*": 6}, "sunlight_absorbed_by_an_opaque_piece_percent": 54, "daylight_through_a_10_nm_film_percent": 47, "width_of_hyperbolic_range_eV": 0.0, "absorption_of_a_small_sphere_in_water_um2_per_um3": {"400 to 700 nm": 26, "700 to 1350 nm": 10}, "mean_interband_ε2_from_800_to_2500_nm": 18}, "ground_state": {"method": "r²SCAN", "program": "dft", "energy_above_hull_meV_per_atom": 65, "magnetic_order": "none"}, "notes_on_the_results": {"notes": ["The free electrons' plasma energy is 3.48 eV (4.0 at 29° from a, 3.2 along b and 3.1 at 47° from c). The plasmon is given for light polarised in the direction in which the crystal conducts best. That polarisation's ε₁ first rises through zero at 1.42 eV, but with an ε₂ of 12 that is too damped to count as a plasmon. The lowest zero that is sharp, or has little loss, is the plasmon at 14.23 eV.", "Up to 8 eV, the mean ε₂ of the transitions between bands has a local peak of 6.6 at 5.7 eV. For light polarised in the direction in which the crystal conducts best, the ε₂ of the transitions between bands is already over 1 at 0.3 eV, the lowest energy that is looked at, so no onset is given. A clear window, in which it stays under 1 just above the plasmon, is looked for only where the plasmon lies under 5 eV.", "At 633 nm, by axis, ε is −1.8 + 8.5i along b, 0.58 + 9.9i at 6° from c and 0.75 + 9.9i nearly perpendicular to the bc plane. Depending on the polarisation, the reflectance runs from 40 to 45%, a contrast of 4 points by the unrounded values.", "Between 0.5 and 5 eV, a small sphere of it in water absorbs with its most prominent peak at 3.08 eV, where its cross-section for each volume is 37 μm² per μm³ and ε is 0.12 + 5.2i for the polarisation that absorbs most. The sphere's plasmon needs ε₁ near −3.5 and a small ε₂.", "From 1.33 eV to 2.29 eV, ε₁ is negative for one polarisation and positive for another, and that is the widest of several such stretches. But to count as hyperbolic it has to be larger in size than ε₂ in both, and no such range is 0.05 eV wide. Within that stretch it comes nearest at 2.15 eV, where ε is −0.92 + 7.1i along b and 1.2 + 9.5i at 28° from a."]}, "run_times": {"this_property": ["r²SCAN single point with independent-particle optics (8 atoms, 324 k-points, 119 bands, k·p interpolation between the k-points): 2.2 min on 4 vCPUs (AMD EPYC)."]}}